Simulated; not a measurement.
{"formula": "CrTiIrO6", "space_group": "P4_2nm", "property": "Mössbauer parameters", "of": {"nucleus": "193Ir"}, "method": {"name": "r²SCAN", "program": "dft", "known_error": "These runs use the DFT code's usual PAW data, as the ground state did."}, "notes": ["The hyperfine field rests on the calculated magnetic order, leaves out its orbital and dipolar parts, which can be as large, and isn't given as a value. It has hardly been tested at this nucleus, and may be several times off.", "Spin–orbit coupling is left out, which can move the gradients at and beside Ir. In our tests it moved some heavy elements' by next to nothing, and Bi's in Bi₂Se₃ by over half.", "The gradients are those of the magnetic state, whose order, uneven filling of the orbitals or slight distortion can give a site a gradient or an asymmetry that the structure's symmetry forbids.", "The gradient at Ir depends on how its open d shell is filled, which spin–orbit coupling, left out here, can change. In our tests on four salts of Fe with nearly degenerate d orbitals, the splittings were mostly 1.6 to 3 times too large.", "The remaining notes are on the crystal's structure and ground state.", "The magnetic orders were compared without spin–orbit coupling, which is strong on Ir, and can change which is lowest.", "r²SCAN+U can choose the wrong magnetic order, or give one to a crystal that really has none."], "caution": "The crystal's structure or ground state is in some doubt; see the notes after the results.", "values": {"sites": {"Ir": {"isomer_shift_mm_per_s": -0.42, "quadrupole_splitting_mm_per_s": 3.16, "Vzz_1e21_V_per_m2": 20.5, "asymmetry": 0.12, "Vzz_axis": "at right angles to c (towards a neighbouring O)", "contact_hyperfine_field_T": null}}}, "structure": {"cell": {"a": 4.54, "c": 9.039}, "sites": [["Cr", "2a", 0, 0, 0], ["Ti", "2a", 0, 0, 0.3332], ["Ir", "2a", 0, 0, 0.6645], ["O", "4c", 0.1975, 0.1975, 0.4954], ["O", "4c", 0.1937, 0.1937, 0.8331], ["O", "4c", 0.1981, 0.1981, 0.1653]], "relaxed_in": "r²SCAN+U (U = 1 eV on Cr and 1.4 eV on Ti)", "starting_structure": "a calculated one from the Alexandria database"}, "ground_state": {"method": "r²SCAN+U", "program": "dft", "energy_above_hull_meV_per_atom": 40, "magnetic_order": "ferrimagnetic"}, "notes_on_the_results": {"notes": ["The parameters are for atoms at rest. Velocities are for the γ ray of 73 keV. They are calculated without the U, on the structure and in the magnetic order that r²SCAN+U gave. The splitting has the sign of eQVzz, for the ground level's tabulated quadrupole moment Q of +751 mb (Stone, IAEA, INDC(NDS)-0833, 2021).", "At Ir the calculation gives a contact hyperfine field of +71.1 T, counted as positive along the crystal's net spin moment.", "By Löwdin's projections in the DFT code, Ir's d orbitals hold 6.83 electrons, and dxy + dx²−y² − (dxz + dyz)/2 − dz² is +0.38, with z along the axis of Vzz. These counts move charge from anions to cations, so they compare only between sites with like neighbours, and to about 0.03 electron. A positive imbalance makes Vzz more positive, but uneven p orbitals, which aren't counted, often outweigh it.", "The isomer shift is against Ir metal, from the density at the nucleus by a straight line that is fitted to the measured shifts of 7 sites. So few sites make the known error itself unsure, and five of them are complex ions, which we calculated in salts of our own choice.", "The remaining notes are on the crystal's structure and ground state.", "The electrons with a U may settle in several states, and this is the lowest that a search found in this cell.", "The crystal has moments on Ir, which has no U, and in our tests on such compounds so narrow a gap in r²SCAN+U was typically a seventh of HSE06's.", "We don't give the band gap with spin–orbit coupling, which is in doubt."]}, "run_times": {"this_property": ["r²SCAN single point with electric field gradients (18 atoms, 980 k-points, spin-polarised): 7.0 min on 4 vCPUs (Intel Xeon).", "r²SCAN single point with electric field gradients on a coarser k-mesh as a check (18 atoms, 486 k-points, spin-polarised): 3.0 min on 4 vCPUs (Intel Xeon).", "r²SCAN single point (18 atoms, 75 k-points, spin-polarised): 36 s on 4 vCPUs (AMD EPYC).", "r²SCAN single point, 2 runs (18 atoms, 486 k-points, spin-polarised): 50 to 67 s each on 16 vCPUs (AMD EPYC).", "Together these used 74 vCPU-minutes."]}}